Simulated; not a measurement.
{"series": "Ions by the loss of CO from M(CO)3(PF3), in the gas", "what_changes": "the central atom, M", "about": "These values are gathered from the members' own records, and the series may have further members that aren't given here. A pair of members is compared in the methods that have both. The methods disagree on it if two put it in opposite orders, each by more than any stated margin, and it's otherwise too close to tell if one is within that margin. Signs are counted likewise. A percentage is null where the mean size is within the margin. Agreement between methods doesn't show that they're right.", "quantities": [{"quantity": "the threshold at 0 K of dissociative ionisation, in eV", "methods_and_checks": ["A threshold is the least energy that an electron has to bring for the parts at rest, with no barrier or resonance calculated, and a negative one means that the step gives out energy. Single points in PySCF, in a triple-zeta basis with diffuse functions (quadruple zeta for CCSD(T)), on ωB97X-D3(BJ) structures, with a shared spin–orbit shift and, unless the value is vertical, zero-point energy. A member may never have been made. Each ion has the lowest form that any start reached. Other isomers weren't searched for, and may lie lower. The check that follows covers only the members that are marked as within it. On 16 measured thresholds of dissociative ionisation (of halomethanes, three hydrides and three carbonyls), ωB97M-V is off by a mean of 0.25 eV (2.1%), which passes the limit of 3% that was set beforehand, as do its trends."], "members": [{"member": "e⁻ + Mo(CO)3(PF3) → Mo(CO)2(PF3)⁺ + CO + 2 e⁻", "note": "ωB97M-V lies 0.51 eV outside the other functionals' range for this value, so the main value is unsure. In smaller compounds of transition metals where it did so, CCSD(T) usually lay towards the others.", "ωB97M-V": 9.24, "PBE0-D3(BJ)": 9.76, "r²SCAN-D4": 9.87, "B2GP-PLYP-D3(BJ)": 9.9}, {"member": "e⁻ + Fe(CO)3(PF3) → Fe(CO)2(PF3)⁺ + CO + 2 e⁻", "note": "The methods disagree on the spin of Fe(CO)3(PF3): the singlet is lower in B2GP-PLYP-D3(BJ), by up to 0.17 eV. The relaxed Fe(CO)3(PF3) is taken as the triplet in every method. ωB97M-V lies 0.56 eV outside the other functionals' range for this value, so the main value is unsure. In smaller compounds of transition metals where it did so, CCSD(T) usually lay towards the others. Its own record has more doubts.", "ωB97M-V": 8.01, "PBE0-D3(BJ)": 8.57, "r²SCAN-D4": 9.51, "B2GP-PLYP-D3(BJ)": 9.28}, {"member": "e⁻ + Ru(CO)3(PF3) → Ru(CO)2(PF3)⁺ + CO + 2 e⁻", "note": "ωB97M-V lies 0.44 eV outside the other functionals' range for this value, so the main value is unsure. In smaller compounds of transition metals where it did so, CCSD(T) usually lay towards the others.", "ωB97M-V": 8.8, "PBE0-D3(BJ)": 9.23, "r²SCAN-D4": 9.44, "B2GP-PLYP-D3(BJ)": 9.53}, {"member": "e⁻ + Ni(CO)3(PF3) → Ni(CO)2(PF3)⁺ + CO + 2 e⁻", "note": "ωB97M-V lies 0.34 eV outside the other functionals' range for this value, so the main value is unsure. In smaller compounds of transition metals where it did so, CCSD(T) usually lay towards the others. The double hybrid lies 1.25 eV outside the other functionals' range for this value. Either side may be wrong, as where one determinant describes a species badly.", "ωB97M-V": 8.75, "PBE0-D3(BJ)": 9.09, "r²SCAN-D4": 10.02, "B2GP-PLYP-D3(BJ)": 11.28}], "agreement": {"margin": 0.05, "all methods": {"on_each_member's_sign": {"agree": 4, "disagree": 0}, "on_each_pair's_order": {"agree": 3, "disagree": 3}}, "PBE0-D3(BJ) against ωB97M-V": {"on_each_member's_sign": {"agree": 4, "disagree": 0}, "on_each_pair's_order": {"agree": 5, "disagree": 0, "too_close_to_tell": 1}, "mean_difference": 0.462, "mean_absolute_difference_as_percent_of_the_mean_size": 5.3, "mean_absolute_difference_in_changes_between_members_as_percent_of_their_mean_size": 20.1}, "r²SCAN-D4 against ωB97M-V": {"on_each_member's_sign": {"agree": 4, "disagree": 0}, "on_each_pair's_order": {"agree": 3, "disagree": 2, "too_close_to_tell": 1}, "mean_difference": 1.01, "mean_absolute_difference_as_percent_of_the_mean_size": 11.6, "mean_absolute_difference_in_changes_between_members_as_percent_of_their_mean_size": 86.6}, "B2GP-PLYP-D3(BJ) against ωB97M-V": {"on_each_member's_sign": {"agree": 4, "disagree": 0}, "on_each_pair's_order": {"agree": 4, "disagree": 1, "too_close_to_tell": 1}, "mean_difference": 1.3, "mean_absolute_difference_as_percent_of_the_mean_size": 14.9, "mean_absolute_difference_in_changes_between_members_as_percent_of_their_mean_size": 164.4}}}, {"quantity": "the threshold at 0 K of dissociative attachment, with the electron on what remains, in eV", "methods_and_checks": ["A threshold is the least energy that an electron has to bring for the parts at rest, with no barrier or resonance calculated, and a negative one means that the step gives out energy. Single points in PySCF, in a triple-zeta basis with diffuse functions (quadruple zeta for CCSD(T)), on ωB97X-D3(BJ) structures, with a shared spin–orbit shift and, unless the value is vertical, zero-point energy. A member may never have been made. Each ion has the lowest form that any start reached. Other isomers weren't searched for, and may lie lower. Thresholds of attachment aren't checked against measurements."], "members": [{"member": "e⁻ + Mo(CO)3(PF3) → Mo(CO)2(PF3)⁻ + CO", "ωB97M-V": 0.18, "PBE0-D3(BJ)": 0.27, "r²SCAN-D4": 0.25, "B2GP-PLYP-D3(BJ)": 0.15}, {"member": "e⁻ + Fe(CO)3(PF3) → Fe(CO)2(PF3)⁻ + CO", "note": "The methods disagree on the spin of Fe(CO)3(PF3): the singlet is lower in B2GP-PLYP-D3(BJ), by up to 0.17 eV. The relaxed Fe(CO)3(PF3) is taken as the triplet in every method. The methods disagree on the spin of Fe(CO)2(PF3)⁻: the quartet is lower in B2GP-PLYP-D3(BJ), by up to 0.79 eV. The relaxed Fe(CO)2(PF3)⁻ is taken as the doublet in every method. Its own record has more doubts.", "ωB97M-V": -0.25, "PBE0-D3(BJ)": -0.19, "r²SCAN-D4": -0.24}, {"member": "e⁻ + Ru(CO)3(PF3) → Ru(CO)2(PF3)⁻ + CO", "ωB97M-V": -0.22, "PBE0-D3(BJ)": -0.16, "r²SCAN-D4": -0.26, "B2GP-PLYP-D3(BJ)": -0.35}, {"member": "e⁻ + Ni(CO)3(PF3) → Ni(CO)2(PF3)⁻ + CO", "ωB97M-V": -0.06, "PBE0-D3(BJ)": -0.13, "r²SCAN-D4": -0.1, "B2GP-PLYP-D3(BJ)": 0.46}]}]}